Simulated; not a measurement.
{"series": "on α-cristobalite SiO₂(101) with 4.9 single silanols per nm²: first a precursor of Al binds at O–H and loses Me as CH₄; and in this step O₃ enters a C–H bond of the grafted group's Me", "what_changes": "the rest of the precursor", "about": "These values are gathered from the members' own records, and the series may have further members that aren't given here. A pair of members is compared in the methods that have both. The methods disagree on it if two put it in opposite orders, each by more than any stated margin, and it's otherwise too close to tell if one is within that margin. Signs are counted likewise. A percentage is null where the mean size is within the margin. Agreement between methods doesn't show that they're right.", "quantities": [{"quantity": "the barrier from the lowest earlier minimum on the surface to the saddle, in eV", "methods_and_checks": ["Plane-wave PAW DFT on slabs in the DFT code, with no zero-point terms. A learned potential proposed the structures, r²SCAN+rVV10 converged them, and any other method is a single point on those. This sort of step hasn't been checked against measurements. Where 17 of our saddles' energies from the gas were set against experiments, mostly for small molecules on silicon and metals, r²SCAN+rVV10 was off by 0.38 eV on average (70% of their mean size), and too low in 16. On the same structures the error was 0.30 eV (55%) in rev-vdW-DF2, 0.28 eV (51%) in RPBE. RPBE has no dispersion term, so can put a state that dispersion binds, as it does a large adsorbed molecule, far too high. The methods' agreement is therefore also counted without it."], "members": [{"member": "AlMe₂(OiPr) monomer", "note": "Its own record lists a doubt.", "r²SCAN+rVV10": 0.42, "HSE06-D3(BJ)": 0.52, "rev-vdW-DF2": 0.68, "RPBE": 0.68}, {"member": "AlMe₂Cl monomer", "note": "Its own record lists a doubt. Its saddle is very loose, or another motion's.", "r²SCAN+rVV10": 0.45, "HSE06-D3(BJ)": 0.55, "rev-vdW-DF2": 0.72, "RPBE": 0.65}, {"member": "AlMe₃ monomer", "note": "Its own record lists a doubt.", "r²SCAN+rVV10": 0.5, "HSE06-D3(BJ)": 0.54, "rev-vdW-DF2": 0.78, "RPBE": 0.91}], "agreement": {"margin": 0.03, "all methods but RPBE": {"on_each_member's_sign": {"agree": 3, "disagree": 0}, "on_each_pair's_order": {"agree": 0, "disagree": 0, "too_close_to_tell": 3}}, "all methods": {"on_each_member's_sign": {"agree": 3, "disagree": 0}, "on_each_pair's_order": {"agree": 0, "disagree": 0, "too_close_to_tell": 3}}, "HSE06-D3(BJ) against r²SCAN+rVV10": {"on_each_member's_sign": {"agree": 3, "disagree": 0}, "on_each_pair's_order": {"agree": 0, "disagree": 0, "too_close_to_tell": 3}, "mean_difference": 0.08, "mean_absolute_difference_as_percent_of_the_mean_size": 17.5, "mean_absolute_difference_in_changes_between_members_as_percent_of_their_mean_size": 75.0}, "rev-vdW-DF2 against r²SCAN+rVV10": {"on_each_member's_sign": {"agree": 3, "disagree": 0}, "on_each_pair's_order": {"agree": 2, "disagree": 0, "too_close_to_tell": 1}, "mean_difference": 0.27, "mean_absolute_difference_as_percent_of_the_mean_size": 59.1, "mean_absolute_difference_in_changes_between_members_as_percent_of_their_mean_size": 25.0}, "RPBE against r²SCAN+rVV10": {"on_each_member's_sign": {"agree": 3, "disagree": 0}, "on_each_pair's_order": {"agree": 2, "disagree": 0, "too_close_to_tell": 1}, "mean_difference": 0.29, "mean_absolute_difference_as_percent_of_the_mean_size": 63.5, "mean_absolute_difference_in_changes_between_members_as_percent_of_their_mean_size": 262.5}}}, {"quantity": "the largest rise on the whole way from the reactants to the products, any desorption included, in eV", "methods_and_checks": ["Plane-wave PAW DFT on slabs in the DFT code, with no zero-point terms. A learned potential proposed the structures, r²SCAN+rVV10 converged them, and any other method is a single point on those. This sort of step hasn't been checked against measurements. Where 17 of our saddles' energies from the gas were set against experiments, mostly for small molecules on silicon and metals, r²SCAN+rVV10 was off by 0.38 eV on average (70% of their mean size), and too low in 16. On the same structures the error was 0.30 eV (55%) in rev-vdW-DF2, 0.28 eV (51%) in RPBE. RPBE has no dispersion term, so can put a state that dispersion binds, as it does a large adsorbed molecule, far too high. The methods' agreement is therefore also counted without it."], "members": [{"member": "AlMe₂(OiPr) monomer", "note": "Its own record lists a doubt.", "r²SCAN+rVV10": 0.42, "HSE06-D3(BJ)": 0.52, "rev-vdW-DF2": 0.68, "RPBE": 0.76}, {"member": "AlMe₂Cl monomer", "note": "Its own record lists a doubt. Its saddle is very loose, or another motion's.", "r²SCAN+rVV10": 0.45, "HSE06-D3(BJ)": 0.55, "rev-vdW-DF2": 0.72, "RPBE": 0.69}, {"member": "AlMe₃ monomer", "note": "Its own record lists a doubt.", "r²SCAN+rVV10": 0.5, "HSE06-D3(BJ)": 0.54, "rev-vdW-DF2": 0.78, "RPBE": 0.91}], "agreement": {"margin": 0.03, "all methods but RPBE": {"on_each_member's_sign": {"agree": 3, "disagree": 0}, "on_each_pair's_order": {"agree": 0, "disagree": 0, "too_close_to_tell": 3}}, "all methods": {"on_each_member's_sign": {"agree": 3, "disagree": 0}, "on_each_pair's_order": {"agree": 0, "disagree": 1, "too_close_to_tell": 2}}, "HSE06-D3(BJ) against r²SCAN+rVV10": {"on_each_member's_sign": {"agree": 3, "disagree": 0}, "on_each_pair's_order": {"agree": 0, "disagree": 0, "too_close_to_tell": 3}, "mean_difference": 0.08, "mean_absolute_difference_as_percent_of_the_mean_size": 17.5, "mean_absolute_difference_in_changes_between_members_as_percent_of_their_mean_size": 75.0}, "rev-vdW-DF2 against r²SCAN+rVV10": {"on_each_member's_sign": {"agree": 3, "disagree": 0}, "on_each_pair's_order": {"agree": 2, "disagree": 0, "too_close_to_tell": 1}, "mean_difference": 0.27, "mean_absolute_difference_as_percent_of_the_mean_size": 59.1, "mean_absolute_difference_in_changes_between_members_as_percent_of_their_mean_size": 25.0}, "RPBE against r²SCAN+rVV10": {"on_each_member's_sign": {"agree": 3, "disagree": 0}, "on_each_pair's_order": {"agree": 2, "disagree": 0, "too_close_to_tell": 1}, "mean_difference": 0.33, "mean_absolute_difference_as_percent_of_the_mean_size": 72.3, "mean_absolute_difference_in_changes_between_members_as_percent_of_their_mean_size": 212.5}}}, {"quantity": "the saddle's energy from the gas, in eV", "methods_and_checks": ["Plane-wave PAW DFT on slabs in the DFT code, with no zero-point terms. A learned potential proposed the structures, r²SCAN+rVV10 converged them, and any other method is a single point on those. This sort of step hasn't been checked against measurements. Where 17 of our saddles' energies from the gas were set against experiments, mostly for small molecules on silicon and metals, r²SCAN+rVV10 was off by 0.38 eV on average (70% of their mean size), and too low in 16. On the same structures the error was 0.30 eV (55%) in rev-vdW-DF2, 0.28 eV (51%) in RPBE. RPBE has no dispersion term, so can put a state that dispersion binds, as it does a large adsorbed molecule, far too high. The methods' agreement is therefore also counted without it."], "members": [{"member": "AlMe₂(OiPr) monomer", "note": "Its own record lists a doubt.", "r²SCAN+rVV10": -0.01, "HSE06-D3(BJ)": 0.24, "rev-vdW-DF2": 0.32, "RPBE": 0.76}, {"member": "AlMe₂Cl monomer", "note": "Its own record lists a doubt. Its saddle is very loose, or another motion's.", "r²SCAN+rVV10": 0.03, "HSE06-D3(BJ)": 0.25, "rev-vdW-DF2": 0.38, "RPBE": 0.69}, {"member": "AlMe₃ monomer", "note": "Its own record lists a doubt.", "r²SCAN+rVV10": 0.04, "HSE06-D3(BJ)": 0.29, "rev-vdW-DF2": 0.35, "RPBE": 0.87}], "agreement": {"margin": 0.03, "all methods but RPBE": {"on_each_member's_sign": {"agree": 1, "disagree": 0, "too_close_to_tell": 2}, "on_each_pair's_order": {"agree": 0, "disagree": 0, "too_close_to_tell": 3}}, "all methods": {"on_each_member's_sign": {"agree": 1, "disagree": 0, "too_close_to_tell": 2}, "on_each_pair's_order": {"agree": 0, "disagree": 1, "too_close_to_tell": 2}}, "HSE06-D3(BJ) against r²SCAN+rVV10": {"on_each_member's_sign": {"agree": 1, "disagree": 0, "too_close_to_tell": 2}, "on_each_pair's_order": {"agree": 1, "disagree": 0, "too_close_to_tell": 2}, "mean_difference": 0.24, "mean_absolute_difference_as_percent_of_the_mean_size": null, "mean_absolute_difference_in_changes_between_members_as_percent_of_their_mean_size": 60.0}, "rev-vdW-DF2 against r²SCAN+rVV10": {"on_each_member's_sign": {"agree": 1, "disagree": 0, "too_close_to_tell": 2}, "on_each_pair's_order": {"agree": 1, "disagree": 0, "too_close_to_tell": 2}, "mean_difference": 0.33, "mean_absolute_difference_as_percent_of_the_mean_size": null, "mean_absolute_difference_in_changes_between_members_as_percent_of_their_mean_size": 80.0}, "RPBE against r²SCAN+rVV10": {"on_each_member's_sign": {"agree": 1, "disagree": 0, "too_close_to_tell": 2}, "on_each_pair's_order": {"agree": 1, "disagree": 1, "too_close_to_tell": 1}, "mean_difference": 0.753, "mean_absolute_difference_as_percent_of_the_mean_size": null, "mean_absolute_difference_in_changes_between_members_as_percent_of_their_mean_size": 340.0}}}, {"quantity": "the adsorption energy, in eV", "methods_and_checks": ["Plane-wave PAW DFT on slabs in the DFT code, with no zero-point terms. A learned potential proposed the structures, r²SCAN+rVV10 converged them, and any other method is a single point on those. This sort of step hasn't been checked against measurements. Where 17 of our saddles' energies from the gas were set against experiments, mostly for small molecules on silicon and metals, r²SCAN+rVV10 was off by 0.38 eV on average (70% of their mean size), and too low in 16. On the same structures the error was 0.30 eV (55%) in rev-vdW-DF2, 0.28 eV (51%) in RPBE. RPBE has no dispersion term, so can put a state that dispersion binds, as it does a large adsorbed molecule, far too high. The methods' agreement is therefore also counted without it."], "members": [{"member": "AlMe₂(OiPr) monomer", "note": "Its own record lists a doubt.", "r²SCAN+rVV10": -0.43, "HSE06-D3(BJ)": -0.28, "rev-vdW-DF2": -0.36, "RPBE": 0.08}, {"member": "AlMe₂Cl monomer", "note": "Its own record lists a doubt.", "r²SCAN+rVV10": -0.42, "HSE06-D3(BJ)": -0.3, "rev-vdW-DF2": -0.34, "RPBE": 0.05}, {"member": "AlMe₃ monomer", "note": "Its own record lists a doubt.", "r²SCAN+rVV10": -0.46, "HSE06-D3(BJ)": -0.24, "rev-vdW-DF2": -0.43, "RPBE": -0.03}], "agreement": {"margin": 0.03, "all methods but RPBE": {"on_each_member's_sign": {"agree": 3, "disagree": 0}, "on_each_pair's_order": {"agree": 0, "disagree": 2, "too_close_to_tell": 1}}, "all methods": {"on_each_member's_sign": {"agree": 0, "disagree": 2, "too_close_to_tell": 1}, "on_each_pair's_order": {"agree": 0, "disagree": 2, "too_close_to_tell": 1}}, "HSE06-D3(BJ) against r²SCAN+rVV10": {"on_each_member's_sign": {"agree": 3, "disagree": 0}, "on_each_pair's_order": {"agree": 0, "disagree": 1, "too_close_to_tell": 2}, "mean_difference": 0.163, "mean_absolute_difference_as_percent_of_the_mean_size": 37.4, "mean_absolute_difference_in_changes_between_members_as_percent_of_their_mean_size": null}, "rev-vdW-DF2 against r²SCAN+rVV10": {"on_each_member's_sign": {"agree": 3, "disagree": 0}, "on_each_pair's_order": {"agree": 1, "disagree": 0, "too_close_to_tell": 2}, "mean_difference": 0.06, "mean_absolute_difference_as_percent_of_the_mean_size": 13.7, "mean_absolute_difference_in_changes_between_members_as_percent_of_their_mean_size": null}, "RPBE against r²SCAN+rVV10": {"on_each_member's_sign": {"agree": 0, "disagree": 2, "too_close_to_tell": 1}, "on_each_pair's_order": {"agree": 1, "disagree": 0, "too_close_to_tell": 2}, "mean_difference": 0.47, "mean_absolute_difference_as_percent_of_the_mean_size": 107.6, "mean_absolute_difference_in_changes_between_members_as_percent_of_their_mean_size": null}}}, {"quantity": "the reaction energy, in eV", "methods_and_checks": ["Plane-wave PAW DFT on slabs in the DFT code, with no zero-point terms. A learned potential proposed the structures, r²SCAN+rVV10 converged them, and any other method is a single point on those. This sort of step hasn't been checked against measurements. Where 17 of our saddles' energies from the gas were set against experiments, mostly for small molecules on silicon and metals, r²SCAN+rVV10 was off by 0.38 eV on average (70% of their mean size), and too low in 16. On the same structures the error was 0.30 eV (55%) in rev-vdW-DF2, 0.28 eV (51%) in RPBE. RPBE has no dispersion term, so can put a state that dispersion binds, as it does a large adsorbed molecule, far too high. The methods' agreement is therefore also counted without it."], "members": [{"member": "AlMe₂(OiPr) monomer", "note": "Its own record lists a doubt.", "r²SCAN+rVV10": -2.35, "HSE06-D3(BJ)": -2.31, "rev-vdW-DF2": -2.11, "RPBE": -1.37}, {"member": "AlMe₂Cl monomer", "note": "Its own record lists a doubt.", "r²SCAN+rVV10": -2.33, "HSE06-D3(BJ)": -2.31, "rev-vdW-DF2": -2.1, "RPBE": -1.41}, {"member": "AlMe₃ monomer", "note": "Its own record lists a doubt.", "r²SCAN+rVV10": -2.38, "HSE06-D3(BJ)": -2.34, "rev-vdW-DF2": -2.19, "RPBE": -1.56}], "agreement": {"margin": 0.03, "all methods but RPBE": {"on_each_member's_sign": {"agree": 3, "disagree": 0}, "on_each_pair's_order": {"agree": 0, "disagree": 0, "too_close_to_tell": 3}}, "all methods": {"on_each_member's_sign": {"agree": 3, "disagree": 0}, "on_each_pair's_order": {"agree": 0, "disagree": 0, "too_close_to_tell": 3}}, "HSE06-D3(BJ) against r²SCAN+rVV10": {"on_each_member's_sign": {"agree": 3, "disagree": 0}, "on_each_pair's_order": {"agree": 0, "disagree": 0, "too_close_to_tell": 3}, "mean_difference": 0.0333, "mean_absolute_difference_as_percent_of_the_mean_size": 1.4, "mean_absolute_difference_in_changes_between_members_as_percent_of_their_mean_size": 40.0}, "rev-vdW-DF2 against r²SCAN+rVV10": {"on_each_member's_sign": {"agree": 3, "disagree": 0}, "on_each_pair's_order": {"agree": 1, "disagree": 0, "too_close_to_tell": 2}, "mean_difference": 0.22, "mean_absolute_difference_as_percent_of_the_mean_size": 9.3, "mean_absolute_difference_in_changes_between_members_as_percent_of_their_mean_size": 100.0}, "RPBE against r²SCAN+rVV10": {"on_each_member's_sign": {"agree": 3, "disagree": 0}, "on_each_pair's_order": {"agree": 1, "disagree": 0, "too_close_to_tell": 2}, "mean_difference": 0.907, "mean_absolute_difference_as_percent_of_the_mean_size": 38.5, "mean_absolute_difference_in_changes_between_members_as_percent_of_their_mean_size": 320.0}}}]}